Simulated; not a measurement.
{"formula": "Pt3Au5", "space_group": "P2/m", "property": "orbital make-up of the electronic states", "method": {"name": "r²SCAN, with Löwdin's projections of the states", "program": "our DFT code", "known_error": "In our tests on 61 crystals, our DFT code and VASP agreed within 0.05 eV on a centre and 1 point on a share nine times in ten, but another choice of orbitals often changes a share by 10 to 60% of itself, and typically moves a centre by 0.1 eV, or by 0.3 for an early metal's d and 0.7 for a metal's p."}, "notes": ["Our DFT code projects the states on free atoms' orbitals, made orthogonal by Löwdin's method, and our own script averages over energy, so counts and shares are approximate.", "A shell's centre is the mean energy of the middle 80% of its filled states, over all its element's atoms, and its marks are the means around their 10% and 90% points. Its count includes its share of the bonds, so a formally empty shell has one too.", "Energies are from the Fermi level, and states are counted down to −12 eV. A shell may have gaps between its marks, so its centre is a mean and needn't be a level. Weight in a distant band can pull a mark far out, and the centre too.", "Densities of states are of both spins, and are converged to about 5%, except beside narrow peaks and in dips. Those at the Fermi level are averaged over about 0.1 eV, so beside a steep edge they take in its tail.", "The rest of the states lies in shells that aren't named, such as most elements' outer s, or in no orbital, as between the atoms. Most metals' empty p shells aren't projected on, so their neighbours' counts and shares take in part of that weight.", "These states are calculated without spin–orbit coupling, which would split Au 5d and Pt 5d."], "structure": {"cell": {"a": 2.815, "b": 9.779, "c": 4.874, "beta": 90}, "sites": [["Pt", "1a", 0, 0, 0], ["Pt", "1b", 0, 0.5, 0], ["Pt", "1g", 0.5, 0, 0.5], ["Au", "1h", 0.5, 0.5, 0.5], ["Au", "4o", 0.249, 0.2483, 0.7511]], "relaxed_in": "r²SCAN", "starting_structure": "a calculated one from the Alexandria database"}, "values": {"filled_shells": {"Pt 5d": {"electrons_per_atom": 9.1, "centre_eV": -2.64, "lower_mark_eV": -5.5, "upper_mark_eV": -0.7}, "Au 5d": {"electrons_per_atom": 9.7, "centre_eV": -4.21, "lower_mark_eV": -6.3, "upper_mark_eV": -1.8}}, "states_at_the_fermi_level_per_eV_per_atom": 0.39, "mean_states_per_eV_per_atom_in_ranges_from_the_fermi_level": {"−1.5 to 0 eV": 1.06, "−0.3 to 0 eV": 0.44, "0 to 0.3 eV": 0.38, "0 to 1.5 eV": 0.32}, "shares_at_the_fermi_level_percent": {"Pt 5d": 59, "Au 5d": 15, "the rest": 26}, "states_at_the_fermi_level_per_eV_per_atom_of_its_element": {"Pt 5d": 0.61, "Au 5d": 0.095}}, "ground_state": {"method": "r²SCAN", "program": "our DFT code", "energy_above_hull_meV_per_atom": 38, "magnetic_order": "none"}, "notes_on_the_results": {"notes": ["Within 1.5 eV of the Fermi level the density of states, per eV and atom and averaged over about 0.1 eV, is highest (1.51) at −1.20 eV. Within 1.5 eV of the Fermi level it is lowest (0.24) at +1.45 eV."]}, "run_times": {"this_property": ["Our DFT code, r²SCAN single point with density of states (8 atoms, 364 k-points, 2,254-point k-mesh for the density of states): 54 s on 16 vCPUs (Intel Xeon)."]}}